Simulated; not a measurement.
{"formula": "BiCu3S3", "space_group": "P2_12_12_1", "property": "relaxed structure and ground state", "method": {"name": "PBE", "program": "dft", "in_general": "The crystal is relaxed with density functional theory in a plane-wave PAW code, using PBE, a GGA functional, with spin. DFT starts from a learned potential's guess (PET-MAD or PET-OMat) where that lies near the starting structure, and from the starting structure too where the guess goes far. A few collinear magnetic orders are tried wherever a moment survives, and the relaxation keeps the starting symmetry unless such an order lowers it. All this is at 0 K, for perfectly ordered crystals, without zero-point energy, spin–orbit coupling, a Hubbard U or long-range dispersion forces.", "caveats": ["Spin–orbit coupling, which is left out, may narrow or close this gap. In our tests on 266 insulators with bismuth, pooled over methods from PBE and r²SCAN to hybrids and G₀W₀, it took 0.45 eV off the gap in the median, and up to 1.7."]}, "structure": {"cell": {"a": 6.898, "b": 7.72, "c": 10.398}, "sites": [["Bi", "4a", 0.1414, 0.1878, 0.2626], ["Cu", "4a", 0.0303, 0.5534, 0.5496], ["Cu", "4a", 0.0892, 0.2132, 0.6002], ["Cu", "4a", 0.1558, 0.3456, 0.9063], ["S", "4a", 0.0657, 0.8075, 0.4293], ["S", "4a", 0.0897, 0.8271, 0.0674], ["S", "4a", 0.0975, 0.5585, 0.7614]], "relaxed_in": "PBE", "starting_structure": "a measured one from the Crystallography Open Database", "before_relaxation": {"space_group": "P2_12_12_1", "cell": {"a": 6.716, "b": 7.723, "c": 10.395}, "sites": [["Bi", "4a", 0.1286, 0.1972, 0.256], ["Cu", "4a", 0.0263, 0.5573, 0.5356], ["Cu", "4a", 0.0784, 0.1904, 0.6047], ["Cu", "4a", 0.1376, 0.3518, 0.9017], ["S", "4a", 0.0862, 0.8214, 0.4305], ["S", "4a", 0.0922, 0.8177, 0.0633], ["S", "4a", 0.1092, 0.5542, 0.7462]]}}, "values": {"volume_Å3_per_atom": 19.78, "density_g_per_cm3": 5.95, "formation_energy_eV_per_atom": -0.214, "band_gap_eV": 0.62, "least_direct_gap_eV": 0.62, "magnetic_order": "none"}, "measured": ["Measured at an unlisted temperature: a = 6.716 Å, b = 7.723 Å and c = 10.395 Å (Kocman and Nuffield, Acta Crystallographica B, 1973; COD 9007578). The relaxed volume is 2.7% larger. In the measured cell, the relaxed fractional coordinates put every atom within 0.20 Å of its measured place."], "notes_on_the_results": {"notes": ["Relaxed BiCu₃S₃: space group P2_12_12_1, 28 atoms in the primitive cell, 19.78 Å³ per atom, 5.95 g/cm³", "Neighbours: Bi has 3 S (1 at 2.61, 1 at 2.62 and 1 at 2.66 Å) [BiS₃ trigonal pyramid]. Cu1 has 3 S (1 at 2.25, 1 at 2.28 and 1 at 2.34 Å) and 3 Cu (1 at 2.64, 1 at 2.71 and 1 at 2.74 Å). Cu2 has 4 S (3 at 2.26 to 2.31 and 1 at 3.15 Å) and 1 Cu at 2.71 Å [CuS₄, with angles of 95 to 125°; 1 more S at 3.60 Å]. Cu3 has 3 S (2 at 2.27 and 1 at 2.31 Å) and 2 Cu at 2.64 and 2.74 Å [CuS₃, flat, with angles of 115, 118 and 127°]. S1 and S2 have 3 Cu at 2.26 to 2.34 Å and 1 Bi at 2.61 to 2.62 Å. S3 has 4 Cu (1 at 2.25, 2 at 2.27 and 1 at 3.15 Å) and 1 Bi at 2.66 Å. The shortest Bi–Cu distance is 3.49 Å.", "DFT ends in this structure both from the starting structure and from a learned potential's guess.", "Formation energy: −0.214 eV per atom, from rhombohedral Bi (space group R-3m), fcc Cu (space group Fm-3m) and orthorhombic S₈ (space group Fddd).", "Magnetism: no moments survive from a start with parallel spins.", "Band gap (PBE): 0.62 eV, direct, at Γ. Spin–orbit coupling, which is left out, may narrow or close this gap. In our tests on 266 insulators with bismuth, pooled over methods from PBE and r²SCAN to hybrids and G₀W₀, it took 0.45 eV off the gap in the median, and up to 1.7."]}, "run_times": {"this_calculation": ["The learned potential PET-MAD, first guess at the structure, which DFT may not use (28 atoms): 15 s on 4 vCPUs (Intel Xeon).", "PBE single point, 6 runs (28 atoms): from 42 s to 63 s (both of those: 24 k-points, spin-polarised) on 4 vCPUs (AMD EPYC), summing to 5.3 min.", "PBE relaxation, 3 runs (28 atoms): from 27 s (24 k-points, 5 steps) to 56 s (36 k-points, 9 steps) on 16 vCPUs, summing to 1.9 min.", "PBE single point with band energies (28 atoms, 54 k-points, bands at 72 k-points): 96 s on 16 vCPUs (Intel Xeon).", "PBE single point with band energies (28 atoms, 54 k-points, bands at 8 k-points): 40 s on 4 vCPUs (AMD EPYC).", "Together these used 81 vCPU-minutes."]}}